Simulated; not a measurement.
{"step": "SiO* → O* + Si*", "face": "γ-TiAl(110)", "about": "Part of a survey of atoms and small clusters of C, B, Si and P, some with N or O, which a precursor or co-reactant might leave in the thermal atomic layer deposition of TiAl on itself. The slab was cut from the crystal at rev-vdW-DF2's lattice (a = 2.808, c = 4.064 Å), and is 8.4 Å thick, with its lowest 57% of atoms held and Al outermost. Its indices are those of the usual four-atom cell, whose a is √2 times that one. In rev-vdW-DF2 it had the lowest surface energy, by only 1 to 3%, of 8 endings of 5 low-index faces that aren't polar, each in its smallest cell, at chemical potentials midway between those of the film's equilibria with its two neighbouring solids. In rev-vdW-DF2's tests of this slab with Cl, CO and an adatom, a finer k-mesh than the energies' moved an energy of adsorption by up to 0.02 eV (1.3%), a wider cell (where the site was the same) by 0.02 eV (1.4%), and more held layers by 0.09 eV (6.0%), where the percentages are of those energies' mean size. The film is taken to be this form of the crystal, though it may grow in another, or be amorphous. The clean slab has no moment in rev-vdW-DF2, but r²SCAN+rVV10 has a magnetic state that is 5 meV an atom lower, which isn't used.", "method": "Plane-wave PAW DFT in our DFT code. rev-vdW-DF2 made the structures and vibrations, from starts that learned potentials proposed, and r²SCAN+rVV10, optB88-vdW and RPBE are single points on those structures. optB88-vdW is close kin to rev-vdW-DF2, so their agreement shows little, and RPBE has no dispersion, so it binds large fragments too weakly. A star marks what is adsorbed. Each fragment is alone in its cell on a clean face, where a film that grows is crowded and rough. Energies are electronic, with no zero-point energy unless they say so. The slab is Al48Ti36, with its lowest 48 atoms held, in a cell of 1.37 nm² by 22.5 Å, with a dipole correction. Its k-mesh is 2×2 shifted for structures and 3×3 for energies, which are extrapolated from a Gaussian smearing of 0.2 eV. Each energy had a search for lower electronic states. rev-vdW-DF2's also tested for a magnet, and the other methods have spin only where it found one. Wavenumbers are with the slab held still, so by the reduced mass the stretch of a bond to one of its atoms is too low, by up to about half where that atom is much the lighter. Reactants and products are each at their lowest found, and apart, from runs that aren't among those timed here. Free molecules and solids were relaxed in rev-vdW-DF2 too, in cells and meshes of their own, and each method has one cutoff for them and the slab. Atoms count as bonded within 1.22 times the sum of their covalent radii plus 0.1 Å, and hollows of different stacking aren't told apart.", "search": "The learned potential PET-MAD began 18 scans and 40 guesses with the bonds half made, and refined the lowest, which it also tried at 24 other places. Another learned potential climbed from 32 copies of the lowest tops. DFT tried 2 of the lowest paths, and a lower one may exist. Moves between sites and conformers are taken to be faster than the step. One calculator jumped between all these structures, which is the likely cause of any warning on its trajectory's energy.", "known_errors": ["Against 15 barriers of small molecules on Ru, Rh, Ir and NiAl, derived from measurements (three are those of functionals that match molecular beams, one of them RPBE), the mean absolute error was 0.41 eV (46% of the mean size) in rev-vdW-DF2, 0.50 (55%) in r²SCAN+rVV10, 0.35 (39%) in optB88-vdW and 0.16 (18%) in RPBE. On average rev-vdW-DF2 put the 7 from the gas 0.56 eV (77%) too low, the 5 splittings on the surface 0.29 eV (31%) too low and the 3 recombinations 0.28 eV (22%) too high. In rev-vdW-DF2, 29 differences between them of over 0.2 eV (0.87 on average) were 58% off, and 86% had the right sign. So rev-vdW-DF2 missed our pass mark (0.2 eV and 25%, with differences under 50% off and 85% right in sign). RPBE met it. Trends between faces are barely tested. No measured case had a halogen, a precursor or a large ligand, or was on Mo or a silicide.", "No measured case had B, Si, P, a bare cluster or a C–C scission, and the error in an energy of formation grows with each atom.", "A random 162 steps were searched again on PET-MAD alone, about three times as hard and from another seed. In rev-vdW-DF2 its top was over 0.1 eV lower (about 14% of a typical barrier) in 24, and that much higher in 11. Only 10 of the lower ones were converged saddles that lead to the products, and those were at most 0.5 eV lower.", "As a test of the program alone, VASP made r²SCAN+rVV10 single points on the same structures for 1099 steps of smaller fragments without spin. Its barriers differed from our DFT code's by a mean 0.004 eV (0.6% of their mean size), and by at most 0.03."], "outcome": "The top is a saddle that was converged on DFT's forces, with a negative curvature along its mode. DFT relaxations from its two sides gave the structures before and after it. Those could stop at 0.05 eV/Å, so either may be a shelf and no true minimum.", "top_above_the_reactants_eV": {"rev-vdW-DF2": 0.05, "r²SCAN+rVV10": 0.06, "optB88-vdW": 0.06, "RPBE": 0.03, "range": "0.03 eV, of values near zero (0.01 eV without RPBE)"}, "top_above_the_free_molecule_eV": {"rev-vdW-DF2": -2.97, "r²SCAN+rVV10": -3.23, "optB88-vdW": -2.95, "RPBE": -2.25, "range": "0.98 eV, 34% of their mean size (0.28 eV without RPBE)", "signs": "agree"}, "reaction_energy_eV": {"rev-vdW-DF2": -0.57, "r²SCAN+rVV10": -0.7, "optB88-vdW": -0.57, "RPBE": -0.58, "range": "0.13 eV, 21% of their mean size (0.13 eV without RPBE)", "signs": "agree"}, "rates": {"about": "By transition-state theory, at kT/h over the highest in free energy of the top and the two sides, with no tunnelling, diffusion or count of equivalent paths. Where two fragments meet, a constant is per site, and is to be multiplied by both coverages. The adsorbate's atoms vibrate harmonically on a rigid slab, with imaginary modes and those under 50 cm⁻¹ raised to that, which understates the entropy of what is loosely bound.", "°C": [200, 300, 400], "forward": {"rev-vdW-DF2_zero_point_change_to_the_top_eV": -0.02, "rev-vdW-DF2_prefactor_over_the_top_at_300_°C_per_s": "6.2e+12", "log10_rate_constant_per_s": {"rev-vdW-DF2": [12.5, 12.6, 12.6], "r²SCAN+rVV10": [12.4, 12.5, 12.5], "optB88-vdW": [12.4, 12.5, 12.6], "RPBE": [12.7, 12.8, 12.8], "range": [0.3, 0.3, 0.3], "range_without_RPBE": [0.1, 0.1, 0.1]}}, "backward": {"rev-vdW-DF2_zero_point_change_to_the_top_eV": -0.02, "rev-vdW-DF2_prefactor_over_the_top_at_300_°C_per_s": "3.4e+12", "log10_rate_constant_per_s": {"rev-vdW-DF2": [6.1, 7.3, 8.1], "r²SCAN+rVV10": [4.6, 6.0, 7.0], "optB88-vdW": [6.1, 7.2, 8.0], "RPBE": [6.3, 7.4, 8.2], "range": [1.7, 1.4, 1.2], "range_without_RPBE": [1.5, 1.3, 1.1]}}, "from_the_gas": {"about": "Of an ideal gas that is trapped at every collision, and then either leaves or takes this step, on 15 sites a nm².", "collisions_per_site_and_s_at_10_Pa": [12000.0, 11000.0, 10000.0], "log10_chance_per_collision": {"rev-vdW-DF2": [0.0, 0.0, 0.0], "r²SCAN+rVV10": [0.0, 0.0, 0.0], "optB88-vdW": [0.0, 0.0, 0.0], "RPBE": [0.0, 0.0, 0.0], "range": [0.0, 0.0, 0.0], "range_without_RPBE": [0.0, 0.0, 0.0]}}}, "in_rev-vdW-DF2": {"apart": {"SiO*": "O to 1 Al and 2 Ti; Si to 2 Al and 1 Ti", "O*": "O to 2 Al and 2 Ti", "Si*": "Si to 2 Al and 2 Ti"}, "along_the_path": {"before": {"eV_against_the_top_on_the_structures_mesh": -0.04, "parting_O1–Si2_Å": 1.91, "bonded": "O to 1 Al and 2 Ti; Si to 2 Al and 1 Ti"}, "top": {"eV_against_the_top_on_the_structures_mesh": 0.0, "parting_O1–Si2_Å": 1.99, "bonded": "O to 2 Al and 2 Ti; Si to 2 Al and 2 Ti"}, "after": {"eV_against_the_top_on_the_structures_mesh": -0.69, "parting_O1–Si2_Å": 5.01, "bonded": "O to 2 Al and 2 Ti; Si to 4 Al and 2 Ti"}}, "at_the_top": {"bonds_to_the_slab_Å": {"O1–Al(s)": [1.96, 2.36], "O1–Ti(s)": [2.1, 2.27], "Si2–Al(s)": [2.5, 2.51], "Si2–Ti(s)": [2.67, 3.1]}, "own_bonds_Å": {"O1–Si2": 1.99}, "bader_charge_e": -2.34, "bader_charges_e": {"O1": -1.62, "Si2": -0.72}, "work_function_eV": {"clean": 4.29, "with_it": 4.36}, "d_band_centre_of_the_bonded_atoms_when_clean_eV": 1.13, "largest_move_of_a_slab_atom_Å": 0.22, "wavenumbers_cm-1": "135 206 227 261 282 354", "structure_Å": "O1 0.00 0.00 0.24; Si2 -0.14 1.80 1.07; Ti(s) -0.18 -1.64 -1.32; Ti(s) -0.17 1.14 -1.52; Al(s) -2.34 -0.28 0.09; Al(s) 1.93 -0.27 0.11; Ti(s) -0.16 3.84 -1.26; Al(s) -2.34 2.51 0.09; Al(s) 2.04 2.55 0.11"}}, "notes": ["No barrier was sought between the gas and its adsorbed state."], "doubts": ["Some of these results are doubtful; see the notes after them."], "notes_on_the_results": {"doubts": ["On a rigid slab the saddle has no imaginary mode, so its lowest one is left out of the rates."]}, "run_times": ["a search for a fragment's poses with the learned potential PET-MAD (86 atoms): 177 s on 16 vCPUs (AMD EPYC).", "a search for a step's saddles with the learned potential PET-MAD (86 atoms): 644 s on 16 vCPUs (AMD EPYC).", "rev-vdW-DF2 search for a saddle and its ends in our DFT code, with the learned potential PET-MAD choosing the steps, 2 runs (86 atoms): 399 to 460 s each on 16 vCPUs (AMD EPYC).", "rev-vdW-DF2 relaxation of a slab in our DFT code (84 atoms): 24 s on 16 vCPUs (AMD EPYC).", "rev-vdW-DF2 single point on a slab in our DFT code, with a search for lower electronic states, 3 runs (84 to 86 atoms): 16 to 269 s each on 16 vCPUs (AMD EPYC).", "r²SCAN+rVV10 single point on a slab in our DFT code, with a search for lower electronic states, 2 runs (84 to 86 atoms): 80 to 107 s each on 16 vCPUs (AMD EPYC).", "optB88-vdW single point on a slab in our DFT code, with a search for lower electronic states, 2 runs (84 to 86 atoms): 35 to 42 s each on 16 vCPUs (AMD EPYC).", "RPBE single point on a slab in our DFT code, with a search for lower electronic states, 2 runs (84 to 86 atoms): 23 to 37 s each on 16 vCPUs (AMD EPYC).", "searches for saddles and their ends with a learned potential, and not DFT (86 atoms): 13 s on one shared H100.", "rev-vdW-DF2 force constants of an adsorbate by finite differences in our DFT code (86 atoms): 394 s on 16 vCPUs (Intel Xeon)."]}